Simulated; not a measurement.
{"material": "amorphous SiO₂/largely crystalline HfO₂ with an oxide layer of 50% Ga and 50% Nb", "family": "dipole layers between amorphous silica and largely crystalline hafnia", "design": {"dopant": "Ga", "codopant": "Nb", "share": 50}, "added_cations_1e14_per_cm2": {"Ga": 3.63, "Nb": 3.63}, "method": "Learned potentials made this structure. NEP89 quenched the two films, and PET-MAD relaxed them, and then, with every mass set to 25 u, melted the middle of the stack at 5000 K, held it at 3200 K for 4.5 ps, cooled it to 1400 K in 9 ps and then to 100 K, and relaxed it. r²SCAN at 500 eV (PAW, Γ point, dipole correction) then relaxed it for up to 12 steps, towards 0.12 eV/Å. Atoms tagged 0 stayed where the potentials put them, and those tagged 2 moved as one body. The undoped stacks' and crystalline oxides' values were calculated beforehand in the DFT code, with the same PAW files. A threshold shift is the vacuum step of a blank, which is the same stack with a layer of HfO₂, less this stack's.", "check_against_measurements": "This method missed its check: for six elements, differences between mean shifts were 0.32 V off, where 0.25 was allowed and predicting no change gives 0.44. That supports a large change's direction, and not its size. The other quantities are unchecked. No measured shift was compared for Ga. No measured shift was compared for Nb.", "limits": "There is no silicon channel, gate metal or fixed charge, and the layer was put at the interface by hand. The potentials have no explicit long-range electrostatics. PET-MAD's energies favour large dipoles more than r²SCAN's do, so it probably exaggerates differences between layers. The slab's free faces can set its gap. The melt's height is fixed by an assumed volume for each oxide, which the added thickness mostly repeats.", "note": "This is one small glass. Its step scatters from glass to glass by 0.6 to 1.2 V, depending on the layer, so only the mean of many is a prediction. A state's shares are as the DFT code divides it among the atoms, and another division would give other shares.", "zero_of_the_shifts": "The blank only adds HfO₂ to HfO₂, which should shift nothing, yet its vacuum step lies 0.26 ± 0.05 V from that of the stack with no layer, for an unknown cause. So the zero of these shifts is unsure by about that much, and those from the blank were mostly more negative than the measured ones. This layer's mean shift is negative from the blank and positive from the stack with no layer, so the calculation doesn't show which way it moves a threshold.", "threshold_shift_of_all_cells_V": {"mean": -0.053, "standard_error": 0.07, "cells": 127, "mean_from_the_stack_with_no_layer": 0.209}, "r2SCAN": {"vacuum_step_hafnia_less_silica_eV": -0.11, "slab_gap_eV": 2.914, "highest_filled_state_shares": {"Si": 0.0, "O": 0.95, "Hf": 0.05, "Ga": 0.01, "Nb": 0.0}, "lowest_empty_state_shares": {"Si": 0.02, "O": 0.33, "Hf": 0.01, "Ga": 0.01, "Nb": 0.63}, "threshold_shift_V": -1.43, "largest_force_left_eV_per_angstrom": 0.113, "dopants": {"Ga": {"effective_coordination_number": 3.89, "oxygen_bond_angstrom": 1.865, "share_of_its_oxygens_on_Si": 0.14, "share_of_its_oxygens_on_Hf": 0.64}, "Nb": {"effective_coordination_number": 4.62, "oxygen_bond_angstrom": 1.916, "share_of_its_oxygens_on_Si": 0.47, "share_of_its_oxygens_on_Hf": 0.37}}, "Si_O_Si_bridges": 41, "oxygens_on_one_Si": 14, "O_O_bonds": 0}, "structure_from_the_learned_potentials": {"cell_angstrom": [10.5, 10.5, 30.0], "elements": "Si O Si O O O O Si Si Si O Si Si O O O O O Si O O O Si Si O O Si O O Si Si O Si O O O O O Si O O Si O O O O O Si Si O O O O Si Si O O O O O O Si Si O O O O Si O Si O O O Hf Hf O Hf Hf O Hf Hf O O O O O O O O O Hf Hf Hf O O O O O O O Hf Hf Hf Hf O O O O Hf O O O Hf O O Hf O O O O O Hf O O O O O Hf O O O O Hf O Hf Hf Hf Hf O O O O O Hf O Ga O O Nb Ga O Nb O Nb O O O O O O O Ga O Nb O O Ga O", "tags": "111110010000110110011101010101100001001110000101001011000001110010111011222111211211211111222111121211121212111112122212112122121112111112111221111111111111111111111111", "positions_angstrom": [[7.1, 6.99, 10.147], [7.21, 0.406, 10.145], [10.156, 6.648, 10.422], [3.549, 1.316, 12.59], [6.918, 3.223, 10.533], [4.228, 0.771, 6.354], [3.615, 0.023, 8.709], [0.027, 9.435, 11.526], [8.544, 1.323, 6.47], [1.654, 8.799, 6.975], [7.317, 7.693, 6.452], [6.32, 3.353, 6.507], [6.883, 5.943, 12.828], [7.851, 4.64, 12.61], [10.498, 6.438, 8.896], [5.688, 5.916, 13.902], [9.816, 10.353, 10.318], [3.289, 8.769, 6.806], [4.272, 9.977, 7.324], [6.434, 8.453, 10.143], [0.242, 5.376, 11.204], [3.394, 6.884, 15.473], [1.027, 1.058, 6.186], [5.667, 3.193, 9.508], [3.034, 5.487, 8.371], [4.535, 2.246, 10.191], [7.544, 6.204, 7.094], [9.474, 9.341, 12.766], [8.376, 9.32, 8.335], [3.739, 1.095, 11.018], [8.056, 3.308, 11.66], [3.107, 3.1, 7.481], [0.102, 6.146, 7.316], [7.594, 2.522, 5.922], [7.888, 10.376, 6.055], [9.442, 3.226, 10.788], [9.104, 5.886, 6.787], [1.35, 9.315, 8.516], [3.628, 1.752, 14.16], [1.292, 3.218, 12.019], [0.443, 7.942, 10.94], [2.081, 4.222, 8.016], [1.308, 1.248, 7.791], [0.946, 4.78, 7.008], [2.177, 1.953, 5.408], [4.852, 1.036, 14.933], [8.712, 1.345, 8.115], [6.252, 9.844, 10.945], [7.343, 9.203, 7.055], [6.665, 4.953, 6.514], [8.072, 2.072, 12.706], [1.139, 9.95, 5.928], [4.692, 10.249, 10.967], [3.766, 5.553, 9.864], [8.544, 0.18, 9.239], [5.803, 9.532, 7.446], [6.145, 2.661, 7.985], [0.892, 7.412, 6.666], [7.179, 6.339, 8.673], [7.775, 7.246, 13.357], [1.234, 3.696, 9.345], [0.449, 3.81, 10.755], [2.012, 0.276, 8.903], [4.918, 3.121, 5.67], [3.221, 4.76, 11.17], [10.025, 1.533, 5.826], [2.202, 0.928, 10.375], [8.147, 2.035, 14.337], [5.116, 4.722, 9.444], [3.613, 2.255, 6.18], [3.594, 7.135, 10.358], [6.78, 9.701, 12.482], [2.053, 9.678, 22.744], [9.059, 8.007, 23.874], [0.32, 5.57, 22.265], [0.327, 8.898, 20.405], [8.978, 2.592, 21.644], [0.215, 0.413, 19.487], [9.068, 4.581, 22.771], [4.143, 5.624, 18.422], [5.684, 8.191, 20.189], [7.31, 6.762, 24.002], [7.45, 6.379, 20.426], [7.311, 1.357, 21.616], [5.557, 1.614, 23.448], [0.887, 9.277, 16.19], [7.455, 9.004, 20.384], [3.576, 6.323, 20.302], [0.563, 6.064, 20.173], [3.726, 1.133, 21.396], [3.8, 0.279, 23.281], [7.301, 0.278, 23.292], [5.556, 8.015, 23.867], [3.404, 9.351, 16.3], [3.767, 3.627, 21.327], [8.499, 5.329, 15.753], [2.284, 1.455, 15.027], [3.812, 9.201, 24.584], [3.884, 1.109, 17.48], [9.06, 1.611, 23.464], [2.087, 0.431, 16.723], [9.133, 10.339, 16.749], [4.014, 0.436, 19.42], [3.82, 5.573, 22.264], [2.548, 4.552, 18.105], [2.059, 1.615, 23.446], [5.332, 4.513, 19.506], [2.048, 7.108, 22.067], [7.006, 5.258, 18.807], [1.669, 2.274, 19.621], [6.066, 8.822, 15.155], [3.808, 9.038, 20.486], [2.074, 2.653, 21.691], [5.57, 4.587, 22.761], [0.282, 3.692, 21.169], [0.299, 0.277, 23.291], [5.55, 7.107, 22.061], [3.809, 6.76, 24.004], [6.902, 2.859, 14.939], [0.305, 9.197, 24.592], [9.01, 1.725, 19.639], [5.272, 10.319, 16.51], [7.299, 9.2, 24.592], [0.434, 6.565, 16.221], [2.069, 4.585, 22.762], [0.31, 6.756, 24.011], [7.384, 3.784, 20.992], [7.325, 5.571, 22.264], [7.531, 3.485, 17.887], [5.677, 1.746, 19.656], [2.488, 7.368, 18.177], [5.558, 9.68, 22.732], [10.275, 4.335, 15.703], [8.744, 8.562, 15.696], [0.966, 4.179, 19.139], [9.004, 7.896, 20.014], [5.618, 2.706, 21.562], [2.056, 8.01, 23.872], [5.309, 9.689, 18.543], [0.172, 0.997, 17.376], [0.275, 1.092, 21.453], [9.062, 7.104, 22.066], [9.053, 9.674, 22.746], [2.129, 7.937, 20.181], [1.2, 4.652, 14.354], [9.11, 6.956, 16.539], [8.62, 6.759, 18.272], [1.569, 9.592, 12.102], [2.783, 8.002, 11.919], [6.954, 4.143, 16.165], [5.696, 7.021, 18.638], [2.398, 4.457, 12.951], [7.308, 0.606, 17.267], [2.022, 7.743, 16.412], [2.068, 10.205, 18.858], [8.621, 6.987, 10.69], [4.141, 8.352, 13.048], [3.646, 3.426, 13.89], [8.23, 0.418, 14.744], [10.353, 3.98, 17.595], [5.778, 5.247, 16.98], [7.333, 1.81, 18.763], [9.5, 2.69, 14.95], [7.897, 9.053, 13.858], [6.294, 6.225, 11.329], [2.234, 6.535, 12.812], [4.904, 7.475, 14.553], [9.378, 9.498, 18.501]]}, "structure_after_r2SCAN": {"cell_angstrom": [10.5, 10.5, 30.0], "elements": "Si O Si O O O O Si Si Si O Si Si O O O O O Si O O O Si Si O O Si O O Si Si O Si O O O O O Si O O Si O O O O O Si Si O O O O Si Si O O O O O O Si Si O O O O Si O Si O O O Hf Hf O Hf Hf O Hf Hf O O O O O O O O O Hf Hf Hf O O O O O O O Hf Hf Hf Hf O O O O Hf O O O Hf O O Hf O O O O O Hf O O O O O Hf O O O O Hf O Hf Hf Hf Hf O O O O O Hf O Ga O O Nb Ga O Nb O Nb O O O O O O O Ga O Nb O O Ga O", "tags": "111110010000110110011101010101100001001110000101001011000001110010111011222111211211211111222111121211121212111112122212112122121112111112111221111111111111111111111111", "positions_angstrom": [[7.108, 7.036, 10.122], [7.187, 0.417, 10.096], [10.161, 6.697, 10.415], [3.571, 1.459, 12.483], [6.94, 3.268, 10.463], [4.228, 0.771, 6.354], [3.615, 0.023, 8.709], [0.084, 9.466, 11.497], [8.544, 1.323, 6.47], [1.654, 8.799, 6.975], [7.317, 7.693, 6.452], [6.32, 3.353, 6.507], [7.012, 5.957, 12.769], [7.986, 4.676, 12.487], [10.498, 6.438, 8.896], [5.848, 5.871, 13.874], [9.84, 10.369, 10.281], [3.289, 8.769, 6.806], [4.272, 9.977, 7.324], [6.373, 8.465, 10.066], [0.203, 5.403, 11.194], [3.534, 6.879, 15.435], [1.027, 1.058, 6.186], [5.674, 3.231, 9.476], [3.034, 5.487, 8.371], [4.538, 2.274, 10.108], [7.544, 6.204, 7.094], [9.54, 9.39, 12.726], [8.376, 9.32, 8.335], [3.746, 1.14, 10.946], [8.107, 3.331, 11.55], [3.107, 3.1, 7.481], [0.102, 6.146, 7.316], [7.594, 2.522, 5.922], [7.888, 10.376, 6.055], [9.48, 3.226, 10.677], [9.104, 5.886, 6.787], [1.35, 9.315, 8.516], [3.717, 1.878, 14.042], [1.313, 3.274, 11.996], [0.489, 7.968, 10.915], [2.081, 4.222, 8.016], [1.308, 1.248, 7.791], [0.946, 4.78, 7.008], [2.177, 1.953, 5.408], [4.952, 1.116, 14.724], [8.712, 1.345, 8.115], [6.226, 9.853, 10.884], [7.343, 9.203, 7.055], [6.665, 4.953, 6.514], [8.1, 2.077, 12.557], [1.139, 9.95, 5.928], [4.669, 10.273, 10.943], [3.796, 5.584, 9.83], [8.544, 0.18, 9.239], [5.803, 9.532, 7.446], [6.145, 2.661, 7.985], [0.892, 7.412, 6.666], [7.179, 6.339, 8.673], [7.883, 7.267, 13.266], [1.258, 3.708, 9.338], [0.467, 3.846, 10.739], [2.012, 0.276, 8.903], [4.918, 3.121, 5.67], [3.248, 4.779, 11.113], [10.025, 1.533, 5.826], [2.196, 0.972, 10.343], [8.13, 2.092, 14.185], [5.144, 4.762, 9.395], [3.613, 2.255, 6.18], [3.647, 7.164, 10.31], [6.786, 9.682, 12.387], [2.106, 9.913, 22.449], [9.112, 8.241, 23.579], [0.373, 5.805, 21.97], [0.362, 9.129, 20.163], [9.033, 2.831, 21.355], [0.261, 0.625, 19.237], [9.122, 4.815, 22.476], [4.189, 5.857, 18.083], [5.727, 8.367, 19.896], [7.363, 6.996, 23.707], [7.439, 6.641, 20.143], [7.362, 1.627, 21.334], [5.61, 1.849, 23.153], [0.94, 9.376, 15.943], [7.478, 9.23, 20.109], [3.652, 6.579, 19.993], [0.645, 6.282, 19.894], [3.777, 1.382, 21.112], [3.853, 0.514, 22.986], [7.354, 0.513, 22.997], [5.61, 8.25, 23.572], [3.468, 9.436, 16.036], [3.819, 3.872, 21.037], [8.537, 5.448, 15.505], [2.351, 1.578, 14.853], [3.865, 9.436, 24.289], [3.948, 1.222, 17.21], [9.113, 1.845, 23.169], [2.144, 0.505, 16.509], [9.187, 10.5, 16.528], [4.067, 0.638, 19.178], [3.873, 5.808, 21.969], [2.576, 4.792, 17.773], [2.112, 1.849, 23.151], [5.34, 4.737, 19.197], [2.101, 7.342, 21.772], [7.039, 5.444, 18.553], [1.746, 2.493, 19.342], [6.164, 8.837, 15.014], [3.866, 9.271, 20.246], [2.135, 2.891, 21.421], [5.623, 4.822, 22.466], [0.339, 3.922, 20.889], [0.352, 0.511, 22.996], [5.603, 7.342, 21.766], [3.862, 6.994, 23.71], [6.896, 2.97, 14.712], [0.358, 9.431, 24.297], [9.061, 1.93, 19.359], [5.337, 10.412, 16.308], [7.352, 9.434, 24.298], [0.49, 6.653, 15.969], [2.122, 4.819, 22.468], [0.363, 6.99, 23.716], [7.445, 4.045, 20.638], [7.378, 5.806, 21.969], [7.542, 3.665, 17.604], [5.723, 1.953, 19.373], [2.463, 7.585, 17.933], [5.612, 9.914, 22.437], [10.264, 4.383, 15.546], [8.819, 8.678, 15.541], [1.052, 4.404, 18.882], [9.03, 8.126, 19.746], [5.664, 2.948, 21.268], [2.109, 8.245, 23.578], [5.354, 9.862, 18.307], [0.236, 1.144, 17.116], [0.327, 1.338, 21.169], [9.115, 7.338, 21.771], [9.106, 9.909, 22.452], [2.174, 8.19, 19.919], [1.28, 4.664, 14.307], [9.194, 7.05, 16.316], [8.699, 6.916, 18.038], [1.643, 9.62, 12.046], [2.87, 8.036, 11.878], [6.946, 4.301, 15.889], [5.758, 7.23, 18.307], [2.455, 4.51, 12.902], [7.357, 0.763, 17.044], [2.062, 7.84, 16.159], [2.12, 10.389, 18.617], [8.638, 7.12, 10.632], [4.246, 8.294, 13.001], [3.769, 3.547, 13.825], [8.181, 0.479, 14.573], [10.331, 4.125, 17.441], [5.819, 5.442, 16.697], [7.381, 2.007, 18.492], [9.491, 2.722, 14.81], [7.924, 9.088, 13.772], [6.345, 6.243, 11.304], [2.267, 6.571, 12.749], [5.039, 7.419, 14.522], [9.415, 9.692, 18.272]]}, "run_times": ["melt and quench of 2 cells with the learned potential PET-MAD, 64 runs (168 atoms): 3,096 to 5,842 s each on 4 vCPUs (AMD EPYC, Intel Xeon).", "r²SCAN relaxation, 127 runs (168 atoms): 116 to 860 s each on 16 vCPUs (AMD EPYC, Intel Xeon).", "HSE06 single point, 4 runs (168 atoms): 423 to 811 s each on 16 vCPUs (AMD EPYC, Intel Xeon)."]}